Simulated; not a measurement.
{"property": "charge levels of a point defect", "host": "monoclinic HfO₂", "formula": "HfO2", "space_group": "P2_1/c", "defect": "Mg on a site of Hf", "symbol": "Mg_Hf", "method": "The defects' values and the gaps are calculated by DFT, and not measured. The main ones are the hybrid HSE06's, with PBE0's and r²SCAN's beside them where those were obtained. The program is the DFT code, a plane-wave PAW code, at 420 eV, with one mean-value k-point in each supercell. In every functional the cell is held at r²SCAN's lattice, and the host's sites and the distances between them are r²SCAN's. At each charge r²SCAN relaxed many starts in the small cell (sites, bonds made or broken, spins and random moves), and the best of those in the main cell. HSE06 then relaxed the best few at the charges that might be stable, with further starts where a carrier might settle on one atom. PBE0, whose gap is wider, relaxed HSE06's lowest states again. Charged cells have Kumagai and Oba's correction (Phys. Rev. B 89, 195205), by our own code, with the static permittivity. Band edges are the perfect crystal's in the same functional, a hybrid's from a coarse mesh plus r²SCAN's change to a fine one, and they aren't shifted to the measured gap. As a check of the size, r²SCAN's lowest structures were relaxed again in the large cell. There is no spin–orbit coupling, dispersion term or vibrational energy. Each run's spin is collinear and fixed. Open shells with no net spin were tried only on dangling bonds in a covalent crystal, or where some moments had turned over by themselves. Holes on separate anions were mostly tried only with parallel spins, so their net spin is undecided.", "known_error": "Against 60 measured levels of pairs, most of them in Si and none a deep one in an oxide, this method's HSE06 missed by 0.09 eV on average and by at most 0.42, so close levels or spins may be in the wrong order, and 14 of the 60 came out metastable or at or beyond a band's edge. Against 18 measured binding energies HSE06 missed by 0.21 eV on average and by at most 0.74, nearly always binding too strongly. Other functionals' values weren't checked against measurements. Levels in wide-gap oxides and nitrides are probably less sure, since they move with the share of exact exchange. The large cell moved about 95% of r²SCAN's levels and bindings by 0.09 eV or less, though it tends to move a layered host's further. Searching 61 defects again, with three times the random moves, found a lower state in HSE06 for 5 of them, by 0.2 to 0.5 eV, and at 7 of 183 stable charges.", "definitions": "Each charge has the lowest sites, shape and spin that were found for it, so a level may join states on unlike sites. Levels are thermodynamic. Stable charges, structures and unlabelled values are HSE06's. A level at or just beyond an edge is of a localised state, and may lie inside the real gap, above all where HSE06's is too narrow. Another functional's values are for the same charges, from its own valence band, and may lie outside its own gap. They're left out where no such state was obtained in it, or its lowest isn't counted. A state isn't counted if a carrier has over 30% of its weight spread on the far half of the atoms, so shallow, hydrogen-like levels are missing, and such a donor or acceptor shows as charged across the gap. Nor is one in which the host breaks down at an extreme charge, by joining its anions with more holes than the parts bring or by further atoms leaving their sites, though most that have a milder charge's shape do count, as do most pairs with v_O at +2. Such states weren't searched in full. A state's energy is its cell's less the perfect cell's, with its electrons exchanged at the valence band's top and no reservoir for its atoms. Its nearest atoms are in Å from its middle. An atom's moment is the spin in its share of the cell, which can be a neighbour's dangling bond's. A small v is a vacancy.", "notes_with_values_in_HSE06_unless_they_name_another_method": ["Some of these results are doubtful; see the notes after them."], "band_gap_eV": {"HSE06": 5.69, "PBE0": 6.45, "r2SCAN": 4.59}, "stable_charges_in_HSE06": [2, 1, 0, -2], "charge_transition_levels": [{"transition": "(+2/+1)", "above_valence_band_eV": {"HSE06": 0.16, "PBE0": 0.54}, "below_conduction_band_in_HSE06_eV": 5.53}, {"transition": "(+1/0)", "above_valence_band_eV": {"HSE06": 0.61, "PBE0": 0.99}, "below_conduction_band_in_HSE06_eV": 5.08}, {"transition": "(0/-2)", "above_valence_band_eV": {"HSE06": 1.32, "PBE0": 1.7, "r2SCAN": 0.48, "r2SCAN_in_the_large_cell": 0.48}, "below_conduction_band_in_HSE06_eV": 4.37}], "levels_of_metastable_charges_between": [{"transition": "(0/-1)", "above_valence_band_eV": {"HSE06": 1.61, "PBE0": 1.99, "r2SCAN": 0.58, "r2SCAN_in_the_large_cell": 0.6}, "below_conduction_band_in_HSE06_eV": 4.08}, {"transition": "(-1/-2)", "above_valence_band_eV": {"HSE06": 1.03, "PBE0": 1.42, "r2SCAN": 0.37, "r2SCAN_in_the_large_cell": 0.36}, "below_conduction_band_in_HSE06_eV": 4.66}], "states": [{"method": "HSE06", "charge": 2, "stable_for_fermi_levels_eV": [0.0, 0.16], "net_spin_μB": 2, "structure": "One Mg lies 0.30 Å from a 7-fold site of Hf, with 7 O at 2.05 to 2.42 Å. Of the host's other atoms, these have drawn together: O–O from 2.79 to 1.44 Å. Of the host's other atoms, these have drawn apart: Hf–O from 2.14 to 3.09 Å. Its largest moments, in μB, are 0.79 on O, 0.77 on O and 0.13 on O.", "energy_eV": {"HSE06": 13804.335}, "of_which_Kumagai_Oba_correction_eV": -0.086, "nearest_atoms": ["Mg 0.00 0.00 0.00", "O -0.55 -1.36 -1.44", "O 1.45 1.44 0.15", "O 1.82 -0.94 0.39", "O -0.90 -1.43 1.26", "O -1.30 1.29 1.09", "O -0.76 1.28 -1.61", "O 1.33 1.27 1.57", "O -2.85 -1.68 -2.26"], "next_state_found": {"method": "HSE06", "higher_by_eV": {"HSE06": 0.29}, "net_spin_μB": 2, "structure": "One Mg lies on a 7-fold site of Hf, with 7 O at 2.00 to 2.55 Å. Of the host's other atoms, these have drawn together: O–O from 2.79 to 1.46 Å. Of the host's other atoms, these have drawn apart: Hf–O from 2.14 to 3.08 Å. Its largest moments, in μB, are 0.86 on O and 0.78 on O."}}, {"method": "HSE06", "charge": 1, "stable_for_fermi_levels_eV": [0.16, 0.61], "net_spin_μB": 1, "structure": "One Mg lies on a 7-fold site of Hf, with 7 O at 2.02 to 2.39 Å. Of the host's other atoms, these have drawn together: O–O from 2.79 to 1.44 Å. Of the host's other atoms, these have drawn apart: Hf–O from 2.14 to 3.08 Å. Its largest moments, in μB, are 0.77 on O and 0.12 on O.", "energy_eV": {"HSE06": 13804.49}, "of_which_Kumagai_Oba_correction_eV": -0.105, "nearest_atoms": ["Mg 0.00 0.00 0.00", "O -0.49 -1.35 -1.41", "O 1.44 1.45 0.13", "O -0.90 -1.42 1.26", "O 1.83 -0.95 0.38", "O -1.31 1.29 1.09", "O -0.80 1.25 -1.62", "O 1.32 1.25 1.55"], "next_state_found": {"method": "HSE06", "higher_by_eV": {"HSE06": 0.37}, "net_spin_μB": 1, "structure": "One Mg lies on a 7-fold site of Hf, with 7 O at 2.11 to 2.42 Å. Of the host's other atoms, these have drawn together: O–O from 2.79 to 1.45 Å. Of the host's other atoms, these have drawn apart: Hf–O from 2.14 to 3.05 Å. Its largest moments, in μB, are 0.85 on O."}}, {"method": "HSE06", "charge": 0, "stable_for_fermi_levels_eV": [0.61, 1.32], "net_spin_μB": 0, "structure": "One Mg lies on a 7-fold site of Hf, with 7 O at 2.03 to 2.34 Å. Of the host's other atoms, these have drawn together: O–O from 2.79 to 1.46 Å. Of the host's other atoms, these have drawn apart: Hf–O from 2.14 to 3.04 Å.", "energy_eV": {"HSE06": 13805.095}, "of_which_Kumagai_Oba_correction_eV": 0, "nearest_atoms": ["Mg 0.00 0.00 0.00", "O -0.64 -1.29 -1.44", "O 1.79 -0.92 0.35", "O 1.18 1.69 0.13", "O -1.06 -1.35 1.23", "O 1.10 1.27 1.53", "O -1.50 1.36 1.07", "O -0.98 1.32 -1.66"], "next_state_found": {"method": "HSE06", "higher_by_eV": {"HSE06": 0.38}, "net_spin_μB": 0, "structure": "One Mg lies on a 7-fold site of Hf, with 7 O at 2.07 to 2.27 Å. Of the host's other atoms, these have drawn together: O–O from 2.83 to 1.47 Å."}}, {"method": "HSE06", "charge": -1, "stable_for_fermi_levels_eV": null, "net_spin_μB": 1, "structure": "One Mg lies on a 7-fold site of Hf, with 7 O at 2.01 to 2.55 Å. Its largest moments, in μB, are 0.86 on O.", "energy_eV": {"HSE06": 13806.707}, "of_which_Kumagai_Oba_correction_eV": 0.299}, {"method": "HSE06", "charge": -2, "stable_for_fermi_levels_eV": [1.32, 5.69], "net_spin_μB": 0, "structure": "One Mg lies on a 7-fold site of Hf, with 7 O at 2.02 to 2.49 Å.", "energy_eV": {"HSE06": 13807.735}, "of_which_Kumagai_Oba_correction_eV": 0.779, "nearest_atoms": ["Mg 0.00 0.00 0.00", "O -1.70 -1.06 -0.25", "O -1.08 1.58 0.79", "O -0.69 0.72 -1.89", "O 0.75 -1.42 1.51", "O 1.20 -1.55 -1.16", "O 1.69 1.19 -0.96", "O 1.30 1.17 1.78"]}], "search": {"charges_tried": [-4, -3, -2, -1, 0, 1, 2], "r2SCAN_relaxations_in_the_small_cell": 458, "r2SCAN_relaxations_in_the_main_cell": 38, "HSE06_relaxations": 39}, "host_crystal": {"lattice": "relaxed in r²SCAN", "primitive_cell_Å": ["5.1140 0.0000 -0.0063", "0.0000 5.1815 0.0000", "-0.8642 0.0000 5.2243"], "atoms_Å": ["Hf 0.8923 0.2168 1.5230", "Hf 3.3574 4.9648 3.6950", "Hf 3.7896 2.8075 1.0828", "Hf 0.4602 2.3740 4.1351", "O -0.1845 3.8465 2.7241", "O 4.4343 1.3350 2.4938", "O 4.0022 1.2557 5.1060", "O 0.2476 3.9258 0.1120", "O 1.6318 0.8613 3.4243", "O 2.6180 4.3202 1.7937", "O 2.1859 3.4521 4.4058", "O 2.0639 1.7294 0.8121"], "static_permittivity_in_r2SCAN_xx_yy_zz": [19.8, 18.3, 15.0], "supercells": {"small": {"atoms": 96, "nearest_image_Å": 10.6}, "main": {"atoms": 144, "nearest_image_Å": 12.4, "matrix": [[-1, 2, -1], [1, 2, 1], [2, -1, -1]], "k_point": [0.23, -0.23, -0.208]}, "large": {"atoms": 288, "nearest_image_Å": 15.9}}}, "notes_on_the_results": {"notes_with_values_in_HSE06_unless_they_name_another_method": ["Mg_Hf(+2) has more bonds between the host's anions than at -2, so its further holes may be held by the rearranged host as much as by the defect.", "Mg_Hf(+1) has more bonds between the host's anions than at -2, so its further holes may be held by the rearranged host as much as by the defect.", "Mg_Hf(+1) has a state in which atoms of the host have joined or left their sites to take the further holes, which isn't counted. It would lie under the less positive charges for a Fermi level below 0.79 eV. The state that is given lies 0.19 eV above it.", "Mg_Hf(+2) has a state in which atoms of the host have joined or left their sites to take the further holes, which isn't counted. It would lie under the less positive charges for a Fermi level below 0.81 eV. The state that is given lies 0.86 eV above it.", "In HSE06 the host traps a hole by itself, 0.10 eV from the band's edge, so a further one that a defect holds no more than 0.05 eV deeper isn't counted."]}, "run_times": ["search of many r²SCAN relaxations, four at a time, in the small cell, 7 runs (96 atoms): 1,734 to 4,687 s each on 16 vCPUs (AMD EPYC).", "r²SCAN relaxation, in the main cell, 39 runs: 79 to 626 s each on 8 vCPUs (AMD EPYC).", "HSE06 band edges, in the primitive cell (12 atoms): 17 s on 32 vCPUs (AMD EPYC).", "r²SCAN band edges, in the primitive cell, 2 runs (12 atoms): 8 to 42 s each on 32 vCPUs (AMD EPYC).", "HSE06 relaxation, in the main cell, 40 runs: 7 to 49 s each on one H100.", "HSE06 relaxation, in the main cell, which ended unfinished: 47 s on one H100.", "r²SCAN relaxation, in the large cell: 94 s on 32 vCPUs (AMD EPYC).", "r²SCAN relaxation, in the large cell, 5 runs: 6 to 15 s each on one H100.", "PBE0 relaxation, in the main cell, 6 runs: 6 to 26 s each on one H100.", "PBE0 band edges, in the primitive cell (12 atoms): 15 s on 32 vCPUs (AMD EPYC)."]}